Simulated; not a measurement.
{"formula": "PdSe", "space_group": "P4_2/mbc", "property": "electric field gradients and quadrupole couplings", "method": {"name": "r²SCAN", "program": "dft", "known_error": "In our tests on 74 crystals, 83 quadrupole couplings of various elements lay typically 10% from the measured ones, and within 25% four times in five, though small ones can be far off."}, "notes": ["The gradients are for atoms at rest. Vzz is the tensor's principal value of largest size. A site's number counts its element's sites in the structure's order."], "caution": "Some of these results are doubtful; see the notes after them.", "structure": {"cell": {"a": 11.688, "c": 7.057}, "sites": [["Pd", "8g", 0.1128, 0.6128, 0.25], ["Pd", "8h", 0.0448, 0.1303, 0], ["Pd", "8h", 0.2314, 0.3578, 0], ["Se", "8g", 0.4036, 0.9036, 0.25], ["Se", "16i", 0.1103, 0.823, 0.2245]], "relaxed_in": "r²SCAN", "starting_structure": "a measured one from the Crystallography Open Database"}, "values": {"sites": {"Pd1": {"Vzz_1e21_V_per_m2": null}, "Pd2": {"Vzz_1e21_V_per_m2": null}, "Pd3": {"Vzz_1e21_V_per_m2": null}, "Se1": {"Vzz_1e21_V_per_m2": -5.32, "asymmetry": 0.71, "Vzz_axis": "at 73° to its shortest bond (to Pd)"}, "Se2": {"Vzz_1e21_V_per_m2": 6.33, "asymmetry": 0.86, "Vzz_axis": "at 69° to its shortest bond (to Pd)"}}}, "ground_state": {"method": "r²SCAN", "program": "dft", "energy_above_hull_meV_per_atom": 0, "magnetic_order": "none"}, "notes_on_the_results": {"notes": ["In 10²¹ V/m², Vzz comes out as −4.76 (asymmetry 0.07) at Pd1, −6.7 (asymmetry 0.11) at Pd2 and −4.48 (asymmetry 0.56) at Pd3. That isn't given as a value, since it's what is left of large parts that cancel, on which our codes have disagreed.", "By Löwdin's projections, Se1's p orbital along the axis of Vzz holds 1.50 electrons, and the two across it 1.44 each on average; Se2's p orbital along the axis of Vzz holds 1.41 electrons, and the two across it 1.48 each on average. These counts move charge from anions to cations, so they compare only between sites with like neighbours, and to about 0.03 electron. In our tests an imbalance of under 0.2 electron followed the gradient poorly.", "Where the asymmetry is near 1, Vzz's sign and axis say little.", "The remaining notes are on the crystal's structure and ground state.", "In r²SCAN, a gap as narrow as this crystal's is often half the real one, or less."]}, "run_times": {"this_property": ["r²SCAN single point with electric field gradients (48 atoms, 54 k-points): 44 s on 16 vCPUs (AMD EPYC).", "r²SCAN single point (48 atoms, 54 k-points): 95 s on 16 vCPUs (AMD EPYC).", "Together these used 37 vCPU-minutes."]}}